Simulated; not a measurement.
{"formula": "C19H17NS", "space_group": "P-1", "property": "refractive index and optical absorption", "method": {"name": "r²SCAN+rVV10 by independent particles, moved to HSE06's gap, without excitons, local fields, phonons or spin–orbit coupling", "program": "dft", "known_error": "In our tests on three crystals of molecules or rare-gas atoms the refractive index was 6 to 9% too high, partly because their relaxed cells are denser than the measured ones."}, "notes": ["Local fields, which are strong in a molecule or a molecular ion, would lower the index most along its bonds, and can halve the birefringence.", "The onsets rest on HSE06's gap, which is too narrow in such crystals, and leave out excitons, which lower a real edge and so take back much of that error, or reverse it. In our two tests, that gap lay 0.3 and 0.4 eV above the measured edge of absorption.", "Coordinates of k are in the reciprocal axes of the conventional cell.", "The remaining notes are on the crystal's structure and ground state.", "In a crystal of molecules, the gap in r²SCAN+rVV10 was typically 35 to 45% narrower than by G₀W₀ in our tests."], "values": {"refractive_index_at_long_wavelengths": 1.81, "electronic_permittivity": 3.27, "refractive_index_at_589_nm": 1.85, "refractive_index_at_589_nm_by_polarisation": {"at 28° from a": 1.78, "at 30° from c": 1.85, "at 29° from b": 1.93}, "birefringence_at_long_wavelengths": 0.133, "birefringence_at_589_nm": 0.149, "abbe_number": 25, "onset_of_direct_absorption_at_1_per_μm_eV": 4.83, "onset_above_band_gap_eV": 0.09, "onset_of_direct_absorption_at_10_per_μm_eV": 5.26, "direct_absorption_at_589_nm_per_μm": 0, "efficiency_of_an_ideal_solar_cell_0.5_μm_thick_by_direct_absorption_percent": 0.0}, "structure": {"cell": {"a": 7.111, "b": 10.383, "c": 10.834, "alpha": 110.22, "beta": 92.97, "gamma": 105.72}, "sites": [["C", "2i", 0.0204, 0.4908, 0.1639], ["C", "2i", 0.0372, 0.3697, 0.0635], ["C", "2i", 0.0919, 0.7661, 0.9579], ["C", "2i", 0.1211, 0.163, 0.7145], ["C", "2i", 0.1223, 0.5218, 0.7532], ["C", "2i", 0.144, 0.384, 0.6508], ["C", "2i", 0.2034, 0.0957, 0.7843], ["C", "2i", 0.2202, 0.3033, 0.7267], ["C", "2i", 0.2326, 0.267, 0.3124], ["C", "2i", 0.2326, 0.7798, 0.8753], ["C", "2i", 0.2466, 0.6588, 0.7726], ["C", "2i", 0.2589, 0.153, 0.2081], ["C", "2i", 0.2888, 0.4184, 0.5564], ["C", "2i", 0.3044, 0.2903, 0.4431], ["C", "2i", 0.3846, 0.1677, 0.8677], ["C", "2i", 0.3965, 0.1938, 0.4612], ["C", "2i", 0.4022, 0.3757, 0.8121], ["C", "2i", 0.414, 0.0823, 0.3503], ["C", "2i", 0.4837, 0.3087, 0.8818], ["H", "2i", 0.0216, 0.8939, 0.3491], ["H", "2i", 0.0625, 0.8198, 0.5404], ["H", "2i", 0.0851, 0.8599, 0.0399], ["H", "2i", 0.1166, 0.5971, 0.1772], ["H", "2i", 0.1483, 0.3811, -0.0002], ["H", "2i", 0.1243, -0.0139, 0.7736], ["H", "2i", 0.1591, 0.3381, 0.2921], ["H", "2i", 0.2067, 0.1357, 0.1057], ["H", "2i", 0.2431, 0.4904, 0.5163], ["H", "2i", 0.3352, 0.8845, 0.8906], ["H", "2i", 0.357, 0.6732, 0.7095], ["H", "2i", 0.3757, 0.6339, 0.0519], ["H", "2i", 0.4357, 0.4774, 0.6166], ["H", "2i", 0.4515, 0.115, 0.9198], ["H", "2i", 0.4578, 0.2064, 0.5598], ["H", "2i", 0.4807, 0.4861, 0.8251], ["H", "2i", 0.4866, 0.0067, 0.3624], ["N", "2i", 0.3482, 0.0612, 0.225], ["S", "2i", 0.107, 0.7126, 0.4465]], "relaxed_in": "r²SCAN+rVV10", "starting_structure": "a measured one from the Crystallography Open Database"}, "ground_state": {"method": "r²SCAN+rVV10", "program": "dft", "energy_above_hull_meV_per_atom": 174, "magnetic_order": "none"}, "notes_on_the_results": {"notes": ["Every transition is moved up by 0.87 eV, which makes the least direct gap 4.75 eV, as in HSE06. That is also its band gap, to within 0.02 eV.", "The transition across r²SCAN+rVV10's least direct gap, at the zone-boundary point k = (0.5, 0, 0), is weak: its Kane energy 2|p|²/m is 0.05 eV, as a mean over polarisations. That is summed over the 2 transitions within about 0.03 eV of the lowest. The first transition at that point whose mean Kane energy is 1 eV or more lies 0.74 eV higher.", "Some polarisation reaches 1 per μm at 4.81 eV, and at 4.91 eV all of them do, a spread of 0.10 eV. The first polarisation lies at 29° from b and the last at 44° from c, 82° apart.", "Up to 12 eV, the mean ε₂, smoothed by 0.1 eV, has peaks of 6.9 at 6.1 eV, 1.1 at 7.9 eV and 1.8 at 8.9 eV.", "The remaining notes are on the crystal's structure and ground state.", "Its volume ends 6% smaller than in the measured structure from which it began. The calculation leaves out thermal and zero-point expansion."]}, "run_times": {"this_property": ["HSE06 single point with band energies (76 atoms, 12 k-points, bands at 6 k-points): 45 s on 32 vCPUs (Intel Xeon).", "r²SCAN+rVV10 single point with independent-particle optics (76 atoms, 36 k-points, 281 bands, k·p interpolation between the k-points): 1.9 min on 16 vCPUs (Intel Xeon).", "r²SCAN+rVV10 single point with independent-particle optics (76 atoms, 36 k-points, 1 k-point for the optics, 112 empty bands): 56 s on 16 vCPUs (Intel Xeon).", "Together these used 69 vCPU-minutes."]}}